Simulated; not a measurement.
{"formula": "Ni6AlSi", "space_group": "P4/mmm", "property": "relaxed structure and formation energy", "method": {"name": "r²SCAN", "program": "dft", "known_error": "On magnetic metals in our tests, it missed measured formation enthalpies by 0.08 eV per atom and volumes by 2% on average. Its competing phases and elements may have used one too. Put on one zero, their energies agreed within 0.13 meV per atom in nine of ten, but about one magnetic run in fifty ended in another state."}, "notes": ["A learned potential took the relaxation's first steps, and DFT finished it. No distortion of lower symmetry was looked for, except any that an order of spins or orbitals brings, so the crystal may be unstable against one.", "The hull is built from a list of measured and predicted phases of these elements, in the same method. Most of those were relaxed by a learned potential and then loosely by DFT, which in a few left the potential's cell as it was.", "In our tests the cohesive energies of 22 transition metals missed by 0.4 eV per atom on average, and a compound carries its elements' errors in proportion.", "The states at the Fermi level are averaged over about 0.1 eV.", "A label such as Ni1 counts that element's sites, in the structure's order.", "The formation energy is relative to ferromagnetic fcc Ni, fcc Al and diamond Si.", "Our list of phases has no other structure of this formula, so none was compared.", "The relaxed crystal is itself among the listed phases, one from the Materials Project."], "caution": "Some of these results are doubtful; see the notes after them.", "values": {"formation_energy_eV_per_atom": -0.431, "energy_above_hull_meV_per_atom": 0, "cohesive_energy_eV_per_atom": 4.95, "band_gap_eV": 0.0, "states_at_fermi_level_per_eV_per_atom": 0.66, "unenhanced_sommerfeld_coefficient_mJ_per_K2_per_mol_of_atoms": 1.55, "density_g_per_cm3": 7.92, "volume_Å3_per_atom": 10.68, "magnetic_order": "ferromagnetic", "kind_of_order_is_decided_in_this_method": true, "net_moment_μB_per_formula_unit": 1.23, "dimensions_of_bonding": 3, "is_polar": false, "nearest_neighbours_Å": {"Ni–Ni": 2.44, "Ni–Si": 2.44, "Ni–Al": 2.47}, "neighbours": {"Ni1": "4 Al at 2.47 Å and 8 Ni at 2.51 Å [cuboctahedron]", "Ni2": "8 Ni at 2.44 Å and 4 Si at 2.47 Å [cuboctahedron]", "Ni3": "8 Ni (2 at 2.44, 4 at 2.47 and 2 at 2.51 Å), 2 Si at 2.44 Å and 2 Al at 2.51 Å [cuboctahedron]", "Al": "12 Ni (4 at 2.47 and 8 at 2.51 Å) [cuboctahedron]", "Si": "12 Ni (8 at 2.44 and 4 at 2.47 Å) [cuboctahedron]"}, "shortest_distances_of_other_pairs_Å": {"Al–Si": 3.49, "Al–Al": 3.5, "Si–Si": 3.5}, "lowest_mixture_of_other_formulas": [{"formula": "Ni12AlSi3", "space_group": "P4/mmm", "share_of_atoms": 0.667, "formation_energy_eV_per_atom": -0.434, "structure_is_from": "Alexandria"}, {"formula": "Ni3Al", "space_group": "Pm-3m", "share_of_atoms": 0.333, "formation_energy_eV_per_atom": -0.424, "structure_is_from": "the Materials Project"}], "energy_above_that_mixture_meV_per_atom": -1}, "structure": {"cell": {"a": 3.497, "c": 6.985}, "sites": [["Ni", "1a", 0, 0, 0], ["Ni", "1b", 0, 0, 0.5], ["Ni", "4i", 0, 0.5, 0.2569], ["Al", "1c", 0.5, 0.5, 0], ["Si", "1d", 0.5, 0.5, 0.5]], "relaxed_in": "r²SCAN", "before_relaxation": {"source": "a calculated one from the Materials Project", "space_group": "P4/mmm", "cell": {"a": 3.497, "c": 6.981}, "sites": [["Ni", "1a", 0, 0, 0], ["Ni", "1b", 0, 0, 0.5], ["Ni", "4i", 0, 0.5, 0.257], ["Al", "1c", 0.5, 0.5, 0], ["Si", "1d", 0.5, 0.5, 0.5]]}}, "notes_on_the_results": {"notes": ["DFT often gives a metal weak moments that the real one lacks, so this one's may not be real."]}, "run_times": {"relaxation_and_ground_state": ["The learned potential PET-OMat, first guess at the structure, which DFT may not use (8 atoms): 12 s on 4 vCPUs (Intel Xeon).", "r²SCAN single point, 10 runs (8 atoms): from 8 s (100 k-points, spin-polarised) to 38 s (512 k-points, spin-polarised, light settings) on 4 vCPUs, summing to 2.5 min.", "r²SCAN relaxation, 2 runs (8 atoms): 13 s (432 k-points, spin-polarised, 5 steps) and 18 s (980 k-points, 6 steps) on 4 vCPUs.", "r²SCAN single point with band energies (8 atoms, 980 k-points, bands at 242 k-points, spin-polarised): 12 s on 16 vCPUs (AMD EPYC).", "Together these used 16 vCPU-minutes."]}}